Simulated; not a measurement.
{"formula": "Ti2MnIr2CuGa2", "space_group": "P-4m2", "property": "relaxed structure and formation energy", "method": {"name": "r²SCAN", "program": "dft", "known_error": "On magnetic metals in our tests, it missed measured formation enthalpies by 0.08 eV per atom and volumes by 2% on average. Its competing phases and elements may have used any of our builds. Put on one zero, their energies agreed within 0.13 meV per atom in nine of ten, but about one magnetic run in fifty ended in another state."}, "notes": ["A learned potential took the relaxation's first steps, and DFT finished it. No distortion of lower symmetry was looked for, except any that an order of spins or orbitals brings, so the crystal may be unstable against one.", "The values with spin–orbit coupling rest on a further run, with no atom moved and the spins started along c. All the others leave it out.", "The hull is built from a list of measured and predicted phases of these elements, in the same method. Most of those were relaxed by a learned potential and then loosely by DFT, which in a few left the potential's cell as it was.", "In our tests the cohesive energies of 22 transition metals missed by 0.4 eV per atom on average, and a compound carries its elements' errors in proportion.", "The states at the Fermi level are averaged over about 0.1 eV.", "A label such as Ir1 counts that element's sites, in the structure's order.", "Our list of phases has no other structure of this formula, so none was compared.", "r²SCAN can give a metal moments that are too large, or that the real one lacks, and can choose the wrong order."], "values": {"formation_energy_eV_per_atom": -0.617, "energy_above_hull_meV_per_atom": 54, "cohesive_energy_eV_per_atom": 5.17, "band_gap_eV": 0.0, "states_at_fermi_level_per_eV_per_atom": 0.29, "unenhanced_sommerfeld_coefficient_mJ_per_K2_per_mol_of_atoms": 0.69, "density_g_per_cm3": 10.87, "volume_Å3_per_atom": 14.09, "magnetic_order": "antiferromagnetic", "kind_of_order_is_decided_in_this_method": true, "net_moment_μB_per_formula_unit": 0.0, "formation_energy_with_spin_orbit_eV_per_atom": -0.611, "band_gap_with_spin_orbit_eV": 0.0, "states_at_fermi_level_with_spin_orbit_per_eV_per_atom": 0.29, "dimensions_of_bonding": 3, "is_polar": false, "nearest_neighbours_Å": {"Ti–Cu": 2.62, "Ti–Ir": 2.62, "Ir–Ga": 2.63, "Mn–Ga": 2.67}, "neighbours": {"Ti": "4 Ir (2 at 2.62 and 2 at 2.68 Å), 2 Cu at 2.62 Å, 2 Mn at 2.68 Å and 4 Ga at 2.90 Å", "Mn": "4 Ga at 2.67 Å, 4 Ti at 2.68 Å and 4 Ir at 2.90 Å [cuboctahedron]", "Ir1": "4 Ga at 2.67 Å, 4 Ti at 2.68 Å and 4 Mn at 2.90 Å [cuboctahedron]", "Ir2": "4 Ti at 2.62 Å, 4 Ga at 2.63 Å and 4 Cu at 2.90 Å [distorted cuboctahedron]", "Cu": "4 Ti at 2.62 Å, 4 Ga at 2.63 Å and 4 Ir at 2.90 Å [distorted cuboctahedron]", "Ga": "4 Ir (2 at 2.63 and 2 at 2.67 Å), 2 Cu at 2.63 Å, 2 Mn at 2.67 Å and 4 Ti at 2.90 Å"}, "lowest_mixture_of_other_formulas": [{"formula": "TiIrGa", "space_group": "P-62m", "share_of_atoms": 0.656, "formation_energy_eV_per_atom": -0.865, "structure_is_from": "Alexandria"}, {"formula": "Mn2Cu3Ga", "space_group": "R-3m", "share_of_atoms": 0.188, "formation_energy_eV_per_atom": -0.174, "structure_is_from": "the Materials Project"}, {"formula": "Mn2Cu", "space_group": "I4/mmm", "share_of_atoms": 0.094, "formation_energy_eV_per_atom": -0.118, "structure_is_from": "our own calculations"}, {"formula": "TiIr", "space_group": "Cmmm", "share_of_atoms": 0.062, "formation_energy_eV_per_atom": -0.957, "structure_is_from": "OQMD"}], "energy_above_that_mixture_meV_per_atom": 54}, "structure": {"cell": {"a": 4.097, "c": 6.716}, "sites": [["Ti", "2g", 0, 0.5, 0.2572], ["Mn", "1a", 0, 0, 0], ["Ir", "1b", 0.5, 0.5, 0], ["Ir", "1d", 0, 0, 0.5], ["Cu", "1c", 0.5, 0.5, 0.5], ["Ga", "2g", 0, 0.5, 0.7455]], "relaxed_in": "r²SCAN", "before_relaxation": {"source": "a calculated one from the Open Quantum Materials Database", "space_group": "P-4m2", "cell": {"a": 4.252, "c": 6.129}, "sites": [["Ti", "2g", 0, 0.5, 0.2396], ["Mn", "1a", 0, 0, 0], ["Ir", "1b", 0.5, 0.5, 0], ["Ir", "1d", 0, 0, 0.5], ["Cu", "1c", 0.5, 0.5, 0.5], ["Ga", "2g", 0, 0.5, 0.7512]]}}, "notes_on_the_results": {"notes": ["The formation energy is relative to ω-Ti (lower in r²SCAN than its usual form), antiferromagnetic δ-Mn (lower in r²SCAN than its usual form), fcc Ir, fcc Cu and α-Ga.", "It has no gap, as the valence and conduction bands overlap, by at least 0.36 eV.", "With spin–orbit coupling it has no gap, as the valence and conduction bands overlap by at least 0.37 eV. Without it there is none, as they overlap by at least 0.36 eV. The two overlaps come from different k-points, so a change in them needn't all be the coupling's."]}, "run_times": {"relaxation_and_ground_state": ["The learned potential PET-OMat, first guess at the structure, which DFT may not use (8 atoms): 7 s on 4 vCPUs (Intel Xeon).", "r²SCAN single point, 19 runs (spin-polarised): from 14 s (8 atoms, 96 k-points) to 49 s (16 atoms, 196 k-points, light settings) on 4 vCPUs (AMD EPYC), summing to 9.3 min.", "r²SCAN single point, 8 runs (16 atoms, spin-polarised): from 20 s (250 k-points, light settings) to 50 s (360 k-points) on 16 vCPUs (AMD EPYC), summing to 3.6 min.", "r²SCAN relaxation, 5 runs (spin-polarised): from 24 s (8 atoms, 360 k-points, 8 steps) to 61 s (16 atoms, 180 k-points, 7 steps) on 16 vCPUs (AMD EPYC), summing to 3.5 min.", "r²SCAN single point, 2 runs (8 atoms, spin-polarised, light settings): 29 s (392 k-points) and 53 s (400 k-points) on 4 vCPUs (AMD EPYC).", "r²SCAN single point with band energies, 3 runs (16 atoms, 360 k-points, spin-polarised): from 44 s (bands at 10 k-points) to 88 s (bands at 198 k-points) on 16 vCPUs (AMD EPYC), summing to 3.0 min.", "r²SCAN single point with density of states (16 atoms, 108 k-points, 864-point k-mesh for the density of states, spin-polarised): 39 s on 16 vCPUs (AMD EPYC).", "r²SCAN+SOC single point with density of states (16 atoms, 108 k-points, 864-point k-mesh for the density of states): 1.7 min on 16 vCPUs (AMD EPYC).", "r²SCAN+SOC single point with band energies (16 atoms, 108 k-points, bands at 13 k-points): 47 s on 16 vCPUs (AMD EPYC).", "Together these used 4.2 vCPU-hours."]}}